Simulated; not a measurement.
{"formula": "Y2Co3Al", "space_group": "P6_3/mmc", "property": "electric field gradients and quadrupole couplings", "method": {"name": "r²SCAN", "program": "dft", "known_error": "In our tests on 74 crystals, none a known magnet or with a U, 83 quadrupole couplings lay typically 10% from the measured ones, but small ones can be far off, and in four salts with nearly degenerate d orbitals Fe's Mössbauer splittings were mostly 1.6 to 3 times too large."}, "notes": ["The gradients are for atoms at rest. Vzz is the tensor's principal value of largest size. A coupling is the size of eQVzz/h, for the isotope's tabulated quadrupole moment Q (Stone, IAEA, INDC(NDS)-0833, 2021).", "The gradients are those of the magnetic state, whose order, uneven filling of the orbitals or slight distortion can give a site a gradient or an asymmetry that the structure's symmetry forbids. Where it makes a site's atoms differ, the largest is given. An NQR line leaves out the hyperfine field of that order, which would split it.", "The remaining notes are on the crystal's structure and ground state.", "r²SCAN puts the magnetic metals Cr, Fe and Co too low in energy beside many of their compounds, so one that has been made can seem unstable, most of all where that element is among its competing phases.", "r²SCAN can give a metal moments that are too large, or that the real one lacks, and can choose the wrong order."], "caution": "Some of these results are doubtful; see the notes after them.", "values": {"sites": {"Y": {"Vzz_1e21_V_per_m2": -0.34, "asymmetry": 0.0}, "Co": {"Vzz_1e21_V_per_m2": 1.55, "asymmetry": 0.01, "isotope": "59Co", "quadrupole_coupling_size_MHz": 15.8, "highest_NQR_line_MHz": 3.38}, "Al": {"Vzz_1e21_V_per_m2": -0.29, "asymmetry": 0.0, "Vzz_axis": "along c", "isotope": "27Al", "quadrupole_coupling_size_MHz": 1.04, "highest_NQR_line_MHz": 0.312}}}, "structure": {"cell": {"a": 5.183, "c": 8.644}, "sites": [["Y", "4f", "1/3", "2/3", 0.0694], ["Co", "6h", 0.8277, 0.6554, 0.25], ["Al", "2a", 0, 0, 0]], "relaxed_in": "r²SCAN", "starting_structure": "a calculated one from the Alexandria database"}, "ground_state": {"method": "r²SCAN", "program": "dft", "energy_above_hull_meV_per_atom": 37, "magnetic_order": "ferromagnetic"}, "notes_on_the_results": {"notes": ["At Al, a coarser mesh of k-points changes the gradient by 12%.", "By Löwdin's projections, Al's p orbital along the axis of Vzz holds 0.97 electrons, and the two across it 0.91 each on average. These counts move charge from anions to cations, so they compare only between sites with like neighbours, and to about 0.03 electron. In our tests an imbalance of under 0.2 electron followed the gradient poorly.", "At Y and Co, a coarser mesh of k-points may change the gradient by up to a quarter, or by 0.04 × 10²¹ V/m² where it is small."]}, "run_times": {"this_property": ["r²SCAN single point with electric field gradients, 2 runs (12 atoms, spin-polarised): 29 s (600 k-points) and 37 s (1,152 k-points) on 16 vCPUs (AMD EPYC).", "r²SCAN single point (12 atoms, 600 k-points, spin-polarised): 35 s on 16 vCPUs (AMD EPYC).", "Together these used 27 vCPU-minutes."]}}